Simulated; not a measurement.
{"formula": "KTl2BSe3", "space_group": "P2_1/m", "property": "spin–orbit splittings at the band edges", "method": {"name": "r²SCAN with spin–orbit coupling", "program": "dft", "known_error": "In our tests on 11 semiconductors with no atom heavier than tellurium, r²SCAN's split-off energies were typically 5% under the measured ones (in Carrier and Wei, arXiv:cond-mat/0403409), while its gaps are usually too narrow, and its spin splittings have had only one test against measurement (Sakano et al., arXiv:1205.3005)."}, "notes": ["The bands, and so the gap, were made self-consistent with spin–orbit coupling, with no atom moved.", "The crystal has an inversion, which with time reversal keeps every level twofold, so no band's spins are split.", "Coordinates of k are in the reciprocal axes of the conventional cell.", "The remaining notes are on the crystal's structure and ground state.", "The gap in r²SCAN+rVV10 is typically 20 to 30% too narrow, by our tests.", "With spin–orbit coupling a gap in r²SCAN+rVV10 is usually too narrow, so it needn't be nearer the real one than the gap without."], "values": {"r²SCAN_gap_without_the_coupling_eV": 1.32, "r²SCAN_gap_with_the_coupling_eV": 1.09, "valence_top_at": "zone-boundary point k = (0, 0, 0.5)", "conduction_bottom_at": "zone-boundary point k = (0, 0, 0.5)", "valence_spin_splitting_meV": 0, "valence_spin_splitting_coefficient_α_eV_Å": 0, "conduction_spin_splitting_meV": 0, "conduction_spin_splitting_coefficient_α_eV_Å": 0}, "structure": {"cell": {"a": 5.58, "b": 10.082, "c": 6.862, "beta": 96.5}, "sites": [["K", "2e", 0.221, 0.25, 0.0422], ["Tl", "4f", 0.2554, 0.5489, 0.6547], ["B", "2e", 0.6064, 0.25, 0.7355], ["Se", "2e", 0.3222, 0.25, 0.5371], ["Se", "4f", 0.2603, 0.5823, 0.1614]], "relaxed_in": "r²SCAN+rVV10", "starting_structure": "a calculated one, made by putting other elements into a structure from the Materials Project or the Crystallography Open Database and relaxing it with the learned potential PET-OMat"}, "ground_state": {"method": "r²SCAN+rVV10", "program": "dft", "energy_above_hull_meV_per_atom": 9, "magnetic_order": "none"}, "notes_on_the_results": {"notes": ["Without the coupling, neither edge is a threefold level that lies clear of the other bands, so no split-off energy is given."]}, "run_times": {"this_property": ["r²SCAN single point (14 atoms, 24 k-points): 12 s on 4 vCPUs (Intel Xeon).", "r²SCAN single point (14 atoms, 108 k-points): 10 s on 16 vCPUs (Intel Xeon).", "r²SCAN single point with band energies, 3 runs (14 atoms, 24 k-points): from 5 s (bands at 40 k-points) to 14 s (bands at 78 k-points) on 16 vCPUs, summing to 29 s.", "r²SCAN single point with band energies (14 atoms, 24 k-points, bands at 10 k-points): 16 s on 4 vCPUs (Intel Xeon).", "r²SCAN+SOC single point with band energies (14 atoms, 24 k-points, with a search for the band edges over many further k-points): 23 s on 16 vCPUs (Intel Xeon).", "Together these used 18 vCPU-minutes."]}}